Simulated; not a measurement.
{"formula": "Na3Ca2NpS6", "space_group": "C2/m", "property": "magnetic ordering temperature, exchange couplings and magnons", "method": {"name": "r²SCAN linear response, with a classical Monte Carlo", "program": "The DFT code and UppASD 6.0.2", "known_error": "Our tests had too few crystals with such spins to give its error."}, "notes": ["These values belong to the calculated collinear order, which may well not be the real one, and another order would have others.", "The spins are turned slightly, with all the electrons free to relax, and the energy is mapped on E = −Σ J e·e over pairs of unit vectors, so a positive J favours parallel spins.", "The response is on a k-mesh of 125 points, with 132 empty bands and a smearing of 0.05 eV.", "The Curie–Weiss temperature is much rougher than an ordering temperature, and can have the wrong sign where couplings compete.", "With the same couplings, quantum spins S would have mean-field and Curie–Weiss temperatures (S + 1)/S times as large as these classical ones.", "The remaining notes are on the crystal's structure and ground state.", "A partly filled 5f shell has several states in r²SCAN, and a calculation can end in one that is up to 0.1 eV per atom above the lowest, with another gap and another ranking of the magnetic orders.", "The ground state's moments on neptunium are the spins alone, without the orbital moments that spin–orbit coupling brings. The real moments on neptunium, and their order, may be quite different, or they may vanish.", "r²SCAN puts the filled 5f levels of neptunium too high and the empty ones too low, so the real gap may be much wider than r²SCAN's.", "r²SCAN can choose the wrong magnetic order, or give one to a crystal that really has none."], "caution": "Some of these results are doubtful; see the notes after them.", "values": {"curie_temperature_K": null}, "structure": {"cell": {"a": 6.965, "b": 12.014, "c": 6.961, "beta": 109.37}, "sites": [["Na", "2a", 0, 0, 0], ["Na", "4g", 0, 0.3312, 0], ["Ca", "4h", 0, 0.1674, 0.5], ["Np", "2d", 0, 0.5, 0.5], ["S", "4i", 0.2634, 0, 0.7243], ["S", "8j", 0.2344, 0.3438, 0.7305]], "relaxed_in": "r²SCAN", "starting_structure": "a calculated one from the Alexandria database"}, "ground_state": {"method": "r²SCAN", "program": "dft", "energy_above_hull_meV_per_atom": 17, "magnetic_order": "ferromagnetic", "kind_of_order_is_decided_in_this_method": false}, "notes_on_the_results": {"notes": ["Because of the f moments of Np, none of the figures below is given as a value.", "In this calculation it is an insulator. Its spins are Np 2.00 μB, with what they induce around them. Spin–orbit coupling is left out, and the functional describes the f moments of Np badly, so what follows may be far from the truth.", "The chief couplings in meV, each with the first atom's number of such neighbours: Np–Np +0.16 (4 at 6.94 Å), −0.34 (2 at 6.96 Å), +0.03 (2 at 6.96 Å), +0.09 (2 at 8.05 Å), −0.13 (4 at 8.98 Å).", "All of one atom's couplings add up to: Np −0.30 meV. The model fades them out between 7 and 14 Å, and each sum is of the faded ones, though the chief couplings are given whole.", "Cooled in UppASD, the model ends in another collinear order, 0.95 meV per spin below this order. In that state the Np–Np pairs at 6.96 Å that are parallel in this order have a mean cosine of 0.00, and the Np–Np pairs at 8.98 Å that are parallel in this order have a mean cosine of −1.00.", "In a classical Monte Carlo (UppASD) the cooled state orders at 4.4 K, against 6.2 K in mean field. That state isn't the collinear order that was calculated. Couplings from small turns may not hold so far from the calculated order, so they suggest only that turning some spins would lower it. The Curie–Weiss temperature is −1.1 K for these classical spins.", "In our tests this response put near neighbours' couplings up to about 4 meV too far in favour of the order that it started from. With couplings as weak as these, that can decide whether the order is stable, and raise its temperature and its magnons' energies and speeds.", "The remaining notes are on the crystal's structure and ground state.", "The magnetic order is undecided, since the states that were compared may fill their orbitals differently."]}, "run_times": {"this_property": ["r²SCAN single point (12 atoms, 63 k-points, spin-polarised, light settings): 53 s on 4 vCPUs (Intel Xeon).", "r²SCAN single point with exchange couplings (12 atoms, 5×5×5 k-mesh, spin-polarised): 89 s on 16 vCPUs (AMD EPYC).", "UppASD, classical Heisenberg Monte Carlo temperature scan with the model's ground state (1 spin and 23 couplings per cell, supercells of some thousands of spins): 26 s on 16 vCPUs (Intel Xeon).", "Together these used 34 vCPU-minutes."]}}